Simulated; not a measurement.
{"formula": "TeO2F2", "space_group": "P4/mmm", "property": "band gap", "method": {"name": "HSE06, without phonons or spin–orbit coupling, but for the values that name the coupling", "program": "dft", "known_error": "In our tests on 150 semiconductors to which it gave 1 to 4 eV, HSE06 missed the measured gap by 0.3 eV on average, and was up to about 1 eV too narrow in ionic ones."}, "notes": ["The change that spin–orbit coupling makes to the gap is from HSE06 made self-consistent with it."], "values": {"band_gap_eV": 2.14, "gap_type": "indirect", "valence_top_at": "A", "conduction_bottom_at": "Γ", "least_direct_gap_eV": 3.73, "least_direct_gap_at": "Γ", "band_gap_with_spin_orbit_eV": 2.15, "least_direct_gap_with_spin_orbit_eV": 3.73}, "structure": {"cell": {"a": 3.734, "c": 6.434}, "sites": [["Te", "1a", 0, 0, 0], ["O", "2f", 0, 0.5, 0], ["F", "2g", 0, 0, 0.2862]], "relaxed_in": "r²SCAN+rVV10", "starting_structure": "a calculated one from the Open Quantum Materials Database"}, "ground_state": {"method": "r²SCAN+rVV10", "program": "dft", "energy_above_hull_meV_per_atom": 133, "band_gap_eV": 1.07, "band_gap_with_spin_orbit_eV": 1.08, "magnetic_order": "none"}, "run_times": {"this_property": ["HSE06 single point with band energies, 2 runs (5 atoms): 5 s (75 k-points, bands at 1 k-point) and 13 s (245 k-points, bands at 3 k-points) on 16 vCPUs (AMD EPYC).", "HSE06+SOC single point with band energies (5 atoms, 75 k-points, bands at 1 k-point): 19 s on 16 vCPUs (AMD EPYC).", "Together these used 9.9 vCPU-minutes."]}}